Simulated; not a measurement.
{"formula": "Rb2CuTaSe4", "space_group": "Fddd", "property": "Bader charges", "method": {"name": "r²SCAN+rVV10, with Bader's analysis of the density", "program": "our DFT code", "known_error": "In our tests on over 100 crystals, our DFT code's and VASP's mean charges of an element differed by 0.01 e in the median, and by about 0.3 e at most, in perchlorates, where our DFT code's match a calculation with all the electrons."}, "notes": ["A Bader charge is not an oxidation state: in a salt it's usually smaller, and in an alloy it also counts how the atoms share the space.", "Our own script averages the atoms' charges, and gives any maximum of the density on a bond between two like atoms of a non-metal or metalloid to those atoms.", "The values leave out spin–orbit coupling.", "The remaining notes are on the crystal's structure and ground state.", "r²SCAN+rVV10 puts Cu's and Ag's filled d levels too high, so such a compound's gap is typically 0.6 to 1.1 eV too narrow, and can close."], "values": {"mean_charges_e": {"Rb": 0.82, "Cu": 0.34, "Ta": 1.75, "Se": -0.94}, "mean_basin_volumes_Å3": {"Rb": 29.0, "Cu": 15.0, "Ta": 15.7, "Se": 38.4}}, "structure": {"origin_choice": 2, "cell": {"a": 5.737, "b": 13.816, "c": 24.436}, "sites": [["Rb", "16g", 0.125, 0.125, 0.4457], ["Cu", "8a", 0.125, 0.125, 0.125], ["Ta", "8b", 0.125, 0.125, 0.625], ["Se", "32h", 0.1198, 0.2747, 0.9314]], "relaxed_in": "r²SCAN+rVV10", "starting_structure": "a measured one from the Crystallography Open Database"}, "ground_state": {"method": "r²SCAN+rVV10", "program": "our DFT code", "energy_above_hull_meV_per_atom": 0, "magnetic_order": "none"}, "run_times": {"this_property": ["Our DFT code, r²SCAN+rVV10 single point with Bader charges (16 atoms, 80 k-points): 18 s on 16 vCPUs (AMD EPYC)."]}}